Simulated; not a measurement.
{"formula": "Pd9AuBi2", "space_group": "P4/mmm", "property": "relaxed structure and formation energy", "method": {"name": "r²SCAN", "program": "dft", "known_error": "On alloys and other crystals with few anions or none in our tests, it missed measured formation enthalpies by 0.05 eV per atom and volumes by 1.5% on average. Its competing phases and elements may have used any of our builds. Put on one zero, their energies agreed within 0.13 meV per atom in nine of ten, but about one magnetic run in fifty ended in another state."}, "notes": ["A learned potential took the relaxation's first steps, and DFT finished it. No distortion of lower symmetry was looked for, except any that an order of spins or orbitals brings, so the crystal may be unstable against one.", "The values with spin–orbit coupling rest on a further run, with no atom moved. All the others leave it out. In our tests on four compounds of Pb, formation energies lay 0.12 eV per atom below measured enthalpies on average without the coupling, and 0.03 below with it.", "The hull is built from a list of measured and predicted phases of these elements, in the same method. Most of those were relaxed by a learned potential and then loosely by DFT, which in a few left the potential's cell as it was.", "In our tests the cohesive energies of 22 transition metals missed by 0.4 eV per atom on average, and a compound carries its elements' errors in proportion.", "Without spin–orbit coupling, which lowers free atoms of Tl, Pb, Bi and Po, the cohesive energy is too high.", "A label such as Pd1 counts that element's sites, in the structure's order.", "The formation energy is relative to fcc Pd (ferromagnetic in r²SCAN, unlike the real metal; the moments lower that metal by about 10 meV per Pd atom), fcc Au and rhombohedral Bi.", "Our list of phases has no other structure of this formula, so none was compared."], "values": {"formation_energy_eV_per_atom": -0.2, "energy_above_hull_meV_per_atom": 5, "cohesive_energy_eV_per_atom": 3.94, "band_gap_eV": 0.0, "states_at_fermi_level_per_eV_per_atom": null, "unenhanced_sommerfeld_coefficient_mJ_per_K2_per_mol_of_atoms": null, "density_g_per_cm3": 13.08, "volume_Å3_per_atom": 16.64, "magnetic_order": "none", "formation_energy_with_spin_orbit_eV_per_atom": -0.162, "band_gap_with_spin_orbit_eV": 0.0, "states_at_fermi_level_with_spin_orbit_per_eV_per_atom": null, "dimensions_of_bonding": 3, "is_polar": false, "nearest_neighbours_Å": {"Pd–Au": 2.82, "Pd–Bi": 2.82, "Pd–Pd": 2.82}, "neighbours": {"Pd1": "8 Pd at 2.82 Å and 4 Au at 2.86 Å [cuboctahedron]", "Pd2": "8 Pd (4 at 2.85 and 4 at 2.86 Å) and 4 Bi at 2.96 Å [cuboctahedron]", "Pd3": "8 Pd (4 at 2.85 and 4 at 2.93 Å) and 4 Bi at 2.87 Å [cuboctahedron]", "Pd4": "2 Bi at 2.82 Å, 8 Pd (2 at 2.82, 4 at 2.86 and 2 at 2.93 Å) and 2 Au at 2.82 Å [cuboctahedron]", "Au": "12 Pd (8 at 2.82 and 4 at 2.86 Å) [cuboctahedron]", "Bi": "12 Pd (4 at 2.82, 4 at 2.87 and 4 at 2.96 Å) [cuboctahedron]"}, "shortest_distances_of_other_pairs_Å": {"Au–Bi": 3.92}, "lowest_mixture_of_other_formulas": [{"formula": "Pd12AuBi3", "space_group": "P4/mmm", "share_of_atoms": 0.667, "formation_energy_eV_per_atom": -0.215, "structure_is_from": "Alexandria"}, {"formula": "Pd6AuBi", "space_group": "Fm-3m", "share_of_atoms": 0.333, "formation_energy_eV_per_atom": -0.184, "structure_is_from": "our own calculations"}], "energy_above_that_mixture_meV_per_atom": 5}, "structure": {"cell": {"a": 4.051, "c": 12.172}, "sites": [["Pd", "1a", 0, 0, 0], ["Pd", "2e", 0, 0.5, 0.5], ["Pd", "2g", 0, 0, 0.3358], ["Pd", "4i", 0, 0.5, 0.1614], ["Au", "1c", 0.5, 0.5, 0], ["Bi", "2h", 0.5, 0.5, 0.3223]], "relaxed_in": "r²SCAN", "before_relaxation": {"source": "a calculated one from the Alexandria database", "space_group": "P4/mmm", "cell": {"a": 4.091, "c": 12.28}, "sites": [["Pd", "1a", 0, 0, 0], ["Pd", "2e", 0, 0.5, 0.5], ["Pd", "2g", 0, 0, 0.3357], ["Pd", "4i", 0, 0.5, 0.1615], ["Au", "1c", 0.5, 0.5, 0], ["Bi", "2h", 0.5, 0.5, 0.3228]]}}, "notes_on_the_results": {"notes": ["The relaxed crystal is itself among the listed phases, one from Alexandria.", "No lower state came from starting with parallel or opposed spins.", "No value is given for the states at the Fermi level or the Sommerfeld coefficient, since the states vary too steeply with energy there for an average to describe them."]}, "run_times": {"relaxation_and_ground_state": ["The learned potential PET-MAD, first guess at the structure, which DFT may not use (12 atoms): 10 s on 4 vCPUs (AMD EPYC).", "r²SCAN single point, 6 runs (12 atoms): from 9 s (144 k-points, light settings) to 29 s (432 k-points) on 4 vCPUs (Intel Xeon), summing to 1.9 min.", "r²SCAN single point, 3 runs (24 atoms, 72 k-points, spin-polarised, light settings): 13 to 26 s each on 16 vCPUs (Intel Xeon), summing to 57 s.", "r²SCAN relaxation (12 atoms, 243 k-points, 6 steps): 7 s on 16 vCPUs (Intel Xeon).", "r²SCAN single point with band energies (12 atoms, 256 k-points, bands at 130 k-points): 25 s on 16 vCPUs (Intel Xeon).", "r²SCAN single point with density of states (12 atoms, 147 k-points, 1,176-point k-mesh for the density of states): 14 s on 16 vCPUs (Intel Xeon).", "r²SCAN+SOC single point with density of states (12 atoms, 147 k-points, 1,176-point k-mesh for the density of states): 43 s on 16 vCPUs (Intel Xeon).", "Together these used 47 vCPU-minutes."]}}